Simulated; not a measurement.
{"formula": "Na3DyCl6", "space_group": "P2_1/c", "property": "point defect", "of": {"defect": "Cl vacancy", "site": ["Cl", "4e", 0.2518, 0.6917, 0.4205]}, "method": {"name": "HSE06 supercell at one k-point, with the atoms held where r²SCAN+rVV10 left them after a search in PBEsol, and corrected for its size", "program": "VASP 6.6.1, with our DFT code for the band gap and the permittivities, and pydefect 0.10.1 for the correction", "known_error": "Seven anion vacancies' levels were 0.5 eV from measured ones on average."}, "notes": ["Only the nearest neighbours are listed, so longer bonds may be left out.", "The remaining notes are on the crystal's structure and ground state.", "Dy is calculated as trivalent, with its 4f electrons held in the core, so their moment and levels are left out. Its PAW file is pslibrary's, regenerated with an added f projector that was set by agreement with VASP.", "The gap in r²SCAN+rVV10 is usually too narrow, but the 4f levels that are left out, above all Pr's and Tb's, can really lie inside a wide gap, and make the real one narrower still."], "caution": "Some of these results are doubtful; see the notes after them.", "values": {"host_band_gap_eV": 6.77, "stable_charges": [1, 0, -1], "transition_levels": [{"charges": "+1/0", "above_valence_band_eV": 5.37, "below_conduction_band_eV": 1.39}, {"charges": "0/-1", "above_valence_band_eV": 5.71, "below_conduction_band_eV": 1.05}]}, "structure": {"cell": {"a": 6.7, "b": 7.226, "c": 11.932, "beta": 122.89}, "sites": [["Na", "2a", 0, 0, 0], ["Na", "4e", 0.2077, 0.0882, 0.7418], ["Dy", "2d", 0.5, 0, 0.5], ["Cl", "4e", 0.1114, 0.1802, 0.4313], ["Cl", "4e", 0.2518, 0.6917, 0.4205], ["Cl", "4e", 0.4052, 0.0625, 0.2576]], "relaxed_in": "r²SCAN+rVV10", "starting_structure": "a measured one from the Crystallography Open Database"}, "ground_state": {"method": "r²SCAN+rVV10", "program": "our DFT code", "energy_above_hull_meV_per_atom": 7, "magnetic_order_without_4f_moments": "none"}, "notes_on_the_results": {"notes": ["Charges from +1 to −1 were calculated, in a supercell of 60 atoms whose images lie 9.9 Å apart. There, at one mean-value k-point, away from Γ, VASP relaxed nine defect structures with PBEsol, and then, with r²SCAN+rVV10, the best at each charge that the defect held. A relaxation stops, often at its first step in the second functional, once it is predicted to gain under 4 meV more in the first or 8 meV in the second, and that gain is counted. One that runs out of steps may have up to 50 meV left. The size correction (after Kumagai and Oba) uses a static permittivity taken as 7 to 40 by axis. In our DFT code's perturbation theory with r²SCAN a polar vibration is too near zero in frequency to fix the permittivity, and that vibration is taken as real and very soft. Of three sites it is on the one that is lowest at a charge of +1, by 0.00 and 0.13 eV in PBEsol. Its other charges were started only there, and on another site its levels may differ.", "VASP then ran HSE06 on three of the defect's structures and on the perfect cell, with the atoms held. Those are the states that were stable in r²SCAN or might become so, and the hybrid hasn't tested any other charge. The valence-band top is the perfect cell's highest level, moved by r²SCAN's step from its k-point to the true top, and the gap of 6.8 eV is HSE06's by our DFT code. The 4f electrons of Dy are held in the core, so any band edge, level or trapping that they would bring is left out.", "As the Fermi level rises through the gap, the defect's charge goes from +1 to 0, then −1. (+1/0) lies 5.37 eV above the valence-band top and 1.39 eV below the conduction-band bottom. (0/−1) lies 5.71 eV above the valence-band top and 1.05 eV below the conduction-band bottom.", "Counting from the valence-band top, the study from r²SCAN+rVV10's energies, in the same gap, has (+1/0) at 5.19 eV; (0/−1) at 5.80 eV.", "At a charge of +1, its nearest Dy (at first 2.63 Å away) moves about 0.4 Å outwards, and its 3 nearest Na (at first 2.72 to 3.05 Å away) move by up to 0.5 Å outwards. At a charge of 0, with one unpaired electron and 73% of the atoms' spin on one Dy, its nearest Dy (at first 2.63 Å away) moves about 0.05 Å inwards, and its 3 nearest Na (at first 2.72 to 3.05 Å away) move by up to 0.1 Å outwards and 0.2 Å inwards. At a charge of −1, one Na atom nearby moves 1.2 Å towards the site, and then has 2 Cl at 2.76 to 2.90 Å and 1 Na at 3.36 Å.", "In the study in r²SCAN, the last electron at a charge of −1 is bound hardly more deeply, if at all, than one that traps itself in the perfect crystal, which gains 0.83 eV with its self-interaction avoided. So it may belong or pass to the host, and that charge may not be stable. HSE06 often makes so wide a gap too narrow, by a few tenths of an eV or, in the widest, by over 2 eV, so levels may lie further from one edge or both than is given, and one just inside the true gap may be missed."]}, "run_times": {"this_property": ["Our DFT code, r²SCAN single point (20 atoms, 24 k-points): 13 s on 4 vCPUs (Intel Xeon).", "Our DFT code, r²SCAN single point (20 atoms, 90 k-points): 13 s on 16 vCPUs (Intel Xeon).", "Our DFT code, r²SCAN single point with band energies, 2 runs (20 atoms, 24 k-points): 7 s (bands at 51 k-points) and 10 s (bands at 24 k-points) on 16 vCPUs.", "Our DFT code, r²SCAN single point with band energies (20 atoms, 40 k-points, bands at 4 k-points): 23 s on 4 vCPUs (Intel Xeon).", "Our DFT code, HSE06 single point with band energies (20 atoms, 12 k-points, bands at 3 k-points): 85 s on 16 vCPUs (Intel Xeon).", "Our DFT code, r²SCAN DFPT Γ-point phonons, permittivity and Born charges with their ground state (20 atoms, 24 k-points, 96-point k-mesh for the field's response in a reduced basis): 10 min on 16 vCPUs (Intel Xeon).", "pydefect, finite-size charge corrections, 10 runs: 2 to 3 s each on 4 vCPUs (AMD EPYC), summing to 23 s.", "Its runs, timed or not, include those on the perfect crystal, and the semilocal search for the defect's structures."]}}